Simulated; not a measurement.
{"series": "Capture at the levels of Ti_Hf–Y_Zr in Hf₀.₅Zr₀.₅O₂ in hafnia's polar orthorhombic form, with Hf and Zr in alternate (001) planes", "what_changes": "the charge", "about": "These values are gathered from the members' own records, and the series may have further members that aren't given here. A pair of members is compared in the methods that have both. The methods disagree on it if two put it in opposite orders, each by more than any stated margin, and it's otherwise too close to tell if one is within that margin. Signs are counted likewise. A percentage is null where the mean size is within the margin. Agreement between methods doesn't show that they're right.", "quantities": [{"quantity": "the level above the valence band, in eV", "methods_and_checks": ["DFT, in supercells of 120 to 224 sites, with the screened hybrid HSE06, r²SCAN with 1/ε∞ of exact exchange (DD-r²SCAN), the middle-range hybrid HISS and plain r²SCAN. Each has its own band edges and its own curves, along the line between the two charges' minima. A small v is a vacancy. HSE06's levels passed their lab check, missing 55 measured ones, mostly in Si, Ge and GaN, by 0.13 eV on average (10% of the gap), while HISS's and r²SCAN's failed it. HSE06's differences within a host missed by 0.14 eV, nearly their own mean size, its only three in oxides were about 0.4 eV too shallow, and no gate oxide or silicon nitride was checked."], "members": [{"member": "(+1/0)", "note": "Its own record has further notes. It's outside the gap in r²SCAN. The search for starts, in HSE06 or r²SCAN, met a state well under its own lowest Ti_Hf–Y_Zr(+1), at this charge or another, in which the host had rearranged further or another defect had formed. That state wasn't taken as a start. The search for starts, in HSE06 or r²SCAN, met a state well under its own lowest Ti_Hf–Y_Zr(0), at this charge or another, in which the host had rearranged further or another defect had formed. That state wasn't taken as a start.", "HSE06": 0.64, "DD-r²SCAN": 1.08, "HISS": 1.26, "r²SCAN": -0.05}, {"member": "(-1/-2)", "note": "Its own record has further notes.", "HSE06": 3.91, "DD-r²SCAN": 4.19, "HISS": 4.11, "r²SCAN": 3.46}, {"member": "(-2/-3)", "note": "Its own record has further notes.", "HSE06": 5.36, "DD-r²SCAN": 5.66, "HISS": 5.94, "r²SCAN": 4.46}], "agreement": {"margin": 0.03, "all methods": {"on_each_pair's_order": {"disagree": 0}}, "DD-r²SCAN against HSE06": {"on_each_member's_sign": {"disagree": 0}, "on_each_pair's_order": {"disagree": 0}, "mean_difference": 0.34, "mean_absolute_difference_as_percent_of_the_mean_size": 10.3, "mean_absolute_difference_in_changes_between_members_as_percent_of_their_mean_size": 3.4}, "HISS against HSE06": {"on_each_member's_sign": {"disagree": 0}, "on_each_pair's_order": {"disagree": 0}, "mean_difference": 0.467, "mean_absolute_difference_as_percent_of_the_mean_size": 14.1, "mean_absolute_difference_in_changes_between_members_as_percent_of_their_mean_size": 8.9}, "r²SCAN against HSE06": {"on_each_pair's_order": {"disagree": 0}, "mean_difference": -0.68, "mean_absolute_difference_as_percent_of_the_mean_size": 20.6, "mean_absolute_difference_in_changes_between_members_as_percent_of_their_mean_size": 9.5}}}, {"quantity": "the mean of the two charges' relaxation energies, in eV", "methods_and_checks": ["DFT, in supercells of 120 to 224 sites, with the screened hybrid HSE06, r²SCAN with 1/ε∞ of exact exchange (DD-r²SCAN), the middle-range hybrid HISS and plain r²SCAN. Each has its own band edges and its own curves, along the line between the two charges' minima. A small v is a vacancy. These missed their lab check: 20 in HSE06, mostly in GaN, were too large by 0.17 eV on average (53% of their mean), as an offset and not a factor, though changes within a host were good to 28%."], "members": [{"member": "(+1/0)", "note": "Its own record has further notes. HSE06's, DD-r²SCAN's and r²SCAN's rest on an extended curve.", "HSE06": 1.23, "DD-r²SCAN": 1.31, "HISS": 1.43, "r²SCAN": 0.99}, {"member": "(-1/-2)", "note": "Its own record has further notes.", "HSE06": 1.12, "DD-r²SCAN": 1.16, "HISS": 1.24, "r²SCAN": 0.94}, {"member": "(-2/-3)", "note": "Its own record has further notes. HSE06's and r²SCAN's rest on an extended curve.", "HSE06": 0.91, "DD-r²SCAN": 0.96, "HISS": 1.07, "r²SCAN": 0.68}], "agreement": {"margin": 0.03, "all methods": {"on_each_member's_sign": {"disagree": 0}, "on_each_pair's_order": {"disagree": 0}}, "DD-r²SCAN against HSE06": {"on_each_member's_sign": {"disagree": 0}, "on_each_pair's_order": {"disagree": 0}, "mean_difference": 0.0567, "mean_absolute_difference_as_percent_of_the_mean_size": 5.2, "mean_absolute_difference_in_changes_between_members_as_percent_of_their_mean_size": 12.5}, "HISS against HSE06": {"on_each_member's_sign": {"disagree": 0}, "on_each_pair's_order": {"disagree": 0}, "mean_absolute_difference_as_percent_of_the_mean_size": 14.7, "mean_absolute_difference_in_changes_between_members_as_percent_of_their_mean_size": 25.0}, "r²SCAN against HSE06": {"on_each_member's_sign": {"disagree": 0}, "on_each_pair's_order": {"disagree": 0}, "mean_difference": -0.217, "mean_absolute_difference_as_percent_of_the_mean_size": 19.9, "mean_absolute_difference_in_changes_between_members_as_percent_of_their_mean_size": 18.7}}}, {"quantity": "the classical barrier to capturing an electron, in eV, where the level is in the gap and the curves give one under 2.5", "methods_and_checks": ["DFT, in supercells of 120 to 224 sites, with the screened hybrid HSE06, r²SCAN with 1/ε∞ of exact exchange (DD-r²SCAN), the middle-range hybrid HISS and plain r²SCAN. Each has its own band edges and its own curves, along the line between the two charges' minima. A small v is a vacancy. These missed their lab check: half of 16 in HSE06 were 0.12 to 2.3 eV where the measured activation energy is under 0.09, so a high one doesn't show that the real capture is slow."], "members": [{"member": "(+1/0)", "note": "Its own record has further notes. HSE06's is over 2.5."}, {"member": "(-1/-2)", "note": "Its own record has further notes. HSE06's, DD-r²SCAN's and r²SCAN's rest on an extended curve.", "HSE06": 0.06, "r²SCAN": 0.0}, {"member": "(-2/-3)", "note": "Its own record has further notes. r²SCAN's rests on an extended curve.", "DD-r²SCAN": 0.02, "HISS": 0.06}]}, {"quantity": "the classical barrier to capturing a hole, in eV, where the level is in the gap and the curves give one under 2.5", "methods_and_checks": ["DFT, in supercells of 120 to 224 sites, with the screened hybrid HSE06, r²SCAN with 1/ε∞ of exact exchange (DD-r²SCAN), the middle-range hybrid HISS and plain r²SCAN. Each has its own band edges and its own curves, along the line between the two charges' minima. A small v is a vacancy. These missed their lab check: half of 16 in HSE06 were 0.12 to 2.3 eV where the measured activation energy is under 0.09, so a high one doesn't show that the real capture is slow."], "members": [{"member": "(+1/0)", "note": "Its own record has further notes. HSE06's and DD-r²SCAN's rest on an extended curve.", "HSE06": 0.07, "DD-r²SCAN": 0.01, "HISS": 0.01}, {"member": "(-1/-2)", "note": "Its own record has further notes. HSE06's is over 2.5."}, {"member": "(-2/-3)", "note": "Its own record has further notes. HSE06's is over 2.5."}]}]}